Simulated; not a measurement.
{"material": "amorphous P₂Ti₂O₉ on 4H-SiC", "family": "amorphous insulators on GaN and silicon carbide", "design": {"channel": "4H-SiC", "host": "P", "guest": "Ti", "share": 0.5, "nitrogen": 0}, "what": "one cell of amorphous P₂Ti₂O₉", "formula": "Ti16O72P16", "method": "Quenched from the melt with the learned potential PET-MAD, which also gave the vibrations, and relaxed with its cell in r²SCAN (our DFT code). The gap with vibrations is from one snapshot, so its difference from the gap at rest is noisy. A gap is at Γ. It passes over one filled level for every 20 anions, and up to as many empty ones that are spread over fewer than ten atoms. The optical permittivity is from r²SCAN in VASP.", "check_against_measurements": {"summary": "Barriers for holes were compared with 18 photoemission values from three groups, mostly of simple oxides on GaN. A change of insulator within one group's values was 0.63 eV off, against 1.03 eV for predicting no change, but among the metal oxides alone it was hardly better than predicting no change. Barriers for electrons failed the same check (1.6 eV off, no better than no change), and oxynitrides, the interface's own dipole and the other properties are unchecked.", "properties": {"barrier for holes": {"bar": "missed, with an error in a change of 0.63 eV, where 0.5 was allowed and predicting no change gives 1.03", "least_change_taken_as_resolved": "0.65 eV"}}, "failed": {"barrier for electrons": "an error in a change of 1.63 eV, against a bar of 0.50 and 1.60 for predicting no change"}}, "known_limit": "Against 12 measured cases on GaN and SiC, ten of this method's conduction edges were within about 0.8 eV, as often high as low. MgO's was about 3 eV too low, and that of an oxide of Al and Ti 1.5 eV too high. So a change in the barrier for electrons between insulators was no better than predicting none.", "caveats": ["By our own rule, a cell is partly crystallised if its cations' strongest Bragg peak is over half a perfect crystal's. Glassy ones have 0.15 to 0.4 of it, and some lie between.", "The hybrid's gaps of these glasses can miss those of real films by about 2 eV either way. Silica's is 9.9 eV against a measured 8.9 (Afanas'ev and Stesmans, 2000), and MgO's barriers on GaN are 2.3 eV for holes and 0.1 for electrons, against a measured 1.2 and 2.8 (Supardan and colleagues, 2019)."], "quench_ps": 14.7, "partly_crystallised": false, "density_g_cm3": 2.227, "optical_permittivity_zz": 2.768, "gap_ev": {"r2scan": 3.695, "hse06": 5.003, "dielectric_dependent_pbe0": 6.928, "dielectric_dependent_pbe0_with_vibrations": 6.54}, "cations": {"P": {"anions_around": 4.0, "median_bond_angstrom": 1.533}, "Ti": {"anions_around": 5.062, "median_bond_angstrom": 1.904}}, "largest_force_left_ev_angstrom": 0.048, "structure_from_learned_potential": {"lattice_angstrom": [[12.172, 0.0, 0.0], [0.0, 12.172, 0.0], [0.0, 0.0, 12.172]], "sites_fractional": [["O", 0.4661, 0.2762, 0.6455], ["O", 0.5483, 0.5962, 0.5008], ["Ti", 0.2467, 0.294, 0.0056], ["O", 0.7734, 0.7561, 0.7864], ["P", 0.1566, 0.5958, 0.7069], ["O", 0.5494, 0.4465, 0.1129], ["O", 0.1304, 0.4763, 0.6891], ["O", 0.4806, 0.8285, 0.4787], ["O", 0.1291, 0.6234, 0.83], ["O", 0.5933, 0.851, 0.7858], ["O", 0.3806, 0.8096, 0.6706], ["O", 0.2773, 0.6298, 0.6888], ["Ti", 0.8348, 0.2781, 0.2761], ["O", 0.8855, 0.8722, 0.1059], ["O", 0.2909, 0.295, 0.7536], ["Ti", 0.4454, 0.8235, 0.7996], ["P", 0.4021, 0.9187, 0.4418], ["O", 0.6019, 0.8598, 0.3127], ["Ti", 0.1578, 0.7634, 0.1314], ["O", 0.6599, 0.1148, 0.3273], ["Ti", 0.7073, 0.4087, 0.0486], ["O", 0.406, 0.7142, 0.8967], ["P", 0.7172, 0.8795, 0.7906], ["P", 0.8846, 0.4694, 0.8576], ["O", 0.6616, 0.6258, 0.6737], ["Ti", 0.6054, 0.6285, 0.1252], ["O", 0.4185, 0.6778, 0.3367], ["O", 0.4861, 0.2532, 0.1514], ["O", 0.9684, 0.4793, 0.546], ["O", 0.8239, 0.5642, 0.7873], ["O", 0.0854, 0.8844, 0.0458], ["O", 0.4355, 0.052, 0.6338], ["O", 0.3175, 0.3969, 0.5744], ["P", 0.0015, 0.9061, 0.1364], ["O", 0.9007, 0.295, 0.5747], ["O", 0.291, 0.7746, 0.0544], ["Ti", 0.2142, 0.2438, 0.2803], ["P", 0.4069, 0.1477, 0.1532], ["O", 0.6825, 0.9852, 0.1444], ["O", 0.7974, 0.4067, 0.9226], ["O", 0.9962, 0.0345, 0.1583], ["P", 0.6345, 0.2023, 0.418], ["P", 0.7184, 0.6396, 0.7899], ["O", 0.7283, 0.5462, 0.0906], ["P", 0.2513, 0.312, 0.5018], ["O", 0.9666, 0.5221, 0.9351], ["O", 0.4539, 0.6496, 0.084], ["P", 0.1952, 0.2078, 0.7739], ["O", 0.0937, 0.6476, 0.0762], ["O", 0.3398, 0.8673, 0.3348], ["O", 0.6145, 0.6443, 0.2679], ["O", 0.4232, 0.4539, 0.7493], ["Ti", 0.8565, 0.4075, 0.4906], ["Ti", 0.2382, 0.7628, 0.6085], ["O", 0.2501, 0.3536, 0.3808], ["O", 0.6273, 0.1465, 0.5313], ["O", 0.7626, 0.9516, 0.7078], ["O", 0.1973, 0.1953, 0.8998], ["O", 0.163, 0.4064, 0.9637], ["Ti", 0.5668, 0.7232, 0.3906], ["O", 0.1018, 0.14, 0.298], ["O", 0.3373, 0.1628, 0.259], ["O", 0.2541, 0.7229, 0.4578], ["Ti", 0.4681, 0.1583, 0.5443], ["P", 0.9887, 0.134, 0.2412], ["O", 0.3871, 0.3623, 0.006], ["O", 0.3726, 0.9462, 0.8257], ["O", 0.2268, 0.1005, 0.7203], ["O", 0.2816, 0.5799, 0.9916], ["O", 0.6423, 0.6173, 0.8799], ["Ti", 0.5907, 0.994, 0.2638], ["O", 0.7391, 0.9142, 0.9127], ["P", 0.3836, 0.3616, 0.6858], ["P", 0.6654, 0.6061, 0.5433], ["O", 0.5916, 0.3095, 0.9805], ["P", 0.311, 0.7381, 0.348], ["O", 0.7571, 0.3256, 0.1588], ["P", 0.4999, 0.345, 0.0571], ["O", 0.9627, 0.2366, 0.1753], ["O", 0.4617, 0.0222, 0.4042], ["O", 0.7036, 0.71, 0.4823], ["Ti", 0.3095, 0.9721, 0.6877], ["O", 0.3062, 0.9359, 0.5203], ["O", 0.2309, 0.7102, 0.2566], ["Ti", 0.1248, 0.552, 0.9602], ["O", 0.0491, 0.8422, 0.2329], ["O", 0.1981, 0.2993, 0.1508], ["O", 0.7365, 0.5045, 0.5281], ["O", 0.6605, 0.7623, 0.0807], ["O", 0.4734, 0.0447, 0.1684], ["O", 0.731, 0.2844, 0.4039], ["O", 0.3115, 0.2023, 0.5039], ["P", 0.3589, 0.6769, 0.0073], ["O", 0.9018, 0.3854, 0.343], ["O", 0.3359, 0.1534, 0.0531], ["Ti", 0.0191, 0.3651, 0.6388], ["O", 0.52, 0.2499, 0.4041], ["O", 0.1332, 0.3057, 0.5376], ["O", 0.8936, 0.126, 0.3211], ["O", 0.087, 0.2516, 0.7373], ["O", 0.1003, 0.6813, 0.6326], ["O", 0.1867, 0.8816, 0.6784], ["Ti", 0.7385, 0.8812, 0.0594], ["O", 0.9334, 0.398, 0.7705]]}, "structure_after_r2scan": {"lattice_angstrom": [[12.214, -0.076, -0.212], [-0.076, 11.918, -0.001], [-0.212, -0.001, 12.366]], "sites_fractional": [["O", 0.4715, 0.3061, 0.6429], ["O", 0.5481, 0.572, 0.5024], ["Ti", 0.2453, 0.2937, 0.0009], ["O", 0.7672, 0.7523, 0.8022], ["P", 0.147, 0.6208, 0.7184], ["O", 0.5509, 0.4376, 0.1088], ["O", 0.1255, 0.4971, 0.6975], ["O", 0.4749, 0.8044, 0.4723], ["O", 0.1075, 0.6461, 0.8341], ["O", 0.5921, 0.8522, 0.8172], ["O", 0.3892, 0.8255, 0.6785], ["O", 0.2692, 0.6555, 0.7148], ["Ti", 0.8388, 0.2774, 0.2647], ["O", 0.8815, 0.882, 0.1473], ["O", 0.2976, 0.3293, 0.7428], ["Ti", 0.4419, 0.8475, 0.8126], ["P", 0.3942, 0.8915, 0.429], ["O", 0.5817, 0.8309, 0.3003], ["Ti", 0.1486, 0.7367, 0.1572], ["O", 0.6576, 0.0712, 0.3517], ["Ti", 0.71, 0.3999, 0.0322], ["O", 0.3837, 0.7654, 0.9246], ["P", 0.717, 0.878, 0.8165], ["P", 0.8827, 0.4607, 0.8464], ["O", 0.6686, 0.6326, 0.6655], ["Ti", 0.6018, 0.6125, 0.1237], ["O", 0.4053, 0.6377, 0.3437], ["O", 0.4902, 0.2389, 0.1344], ["O", 0.9752, 0.4962, 0.5391], ["O", 0.8222, 0.5606, 0.7821], ["O", 0.0762, 0.8652, 0.0772], ["O", 0.4415, 0.067, 0.6008], ["O", 0.3261, 0.4321, 0.5671], ["P", 0.0036, 0.8941, 0.1709], ["O", 0.9131, 0.3033, 0.5587], ["O", 0.2843, 0.7594, 0.0957], ["Ti", 0.2265, 0.2653, 0.2782], ["P", 0.3991, 0.1419, 0.15], ["O", 0.6643, 0.9784, 0.149], ["O", 0.7969, 0.3944, 0.9079], ["O", 0.0271, 0.0223, 0.2002], ["P", 0.6384, 0.1834, 0.4104], ["P", 0.7149, 0.6324, 0.7867], ["O", 0.727, 0.5386, 0.0789], ["P", 0.2585, 0.3457, 0.493], ["O", 0.9655, 0.5116, 0.9266], ["O", 0.4532, 0.6434, 0.0745], ["P", 0.213, 0.228, 0.7574], ["O", 0.0904, 0.6244, 0.083], ["O", 0.3209, 0.8273, 0.3357], ["O", 0.6045, 0.6143, 0.266], ["O", 0.435, 0.4901, 0.7404], ["Ti", 0.867, 0.4192, 0.4803], ["Ti", 0.2425, 0.7766, 0.612], ["O", 0.2522, 0.3878, 0.3739], ["O", 0.6357, 0.1696, 0.5337], ["O", 0.7565, 0.9545, 0.7353], ["O", 0.2205, 0.2027, 0.879], ["O", 0.162, 0.4065, 0.9548], ["Ti", 0.5555, 0.6955, 0.3837], ["O", 0.111, 0.1699, 0.3131], ["O", 0.3432, 0.1745, 0.256], ["O", 0.2588, 0.6915, 0.4768], ["Ti", 0.4762, 0.1922, 0.5396], ["P", 0.0005, 0.1373, 0.256], ["O", 0.3856, 0.3594, 0.9997], ["O", 0.3885, 0.9846, 0.8112], ["O", 0.2502, 0.129, 0.6932], ["O", 0.2758, 0.5927, 0.974], ["O", 0.6363, 0.5959, 0.8658], ["Ti", 0.5701, 0.9725, 0.2672], ["O", 0.7502, 0.9068, 0.9364], ["P", 0.3908, 0.3958, 0.6791], ["P", 0.6651, 0.5952, 0.5417], ["O", 0.5859, 0.3067, 0.9681], ["P", 0.2982, 0.6962, 0.3622], ["O", 0.7628, 0.3148, 0.1406], ["P", 0.5, 0.3377, 0.0482], ["O", 0.9652, 0.2253, 0.1733], ["O", 0.4472, 0.9906, 0.3752], ["O", 0.6955, 0.6964, 0.4711], ["Ti", 0.3257, 0.991, 0.6717], ["O", 0.3087, 0.9194, 0.5121], ["O", 0.2089, 0.66, 0.28], ["Ti", 0.1193, 0.5533, 0.9546], ["O", 0.0477, 0.8167, 0.2598], ["O", 0.2013, 0.3102, 0.1474], ["O", 0.7407, 0.4954, 0.5327], ["O", 0.6627, 0.7502, 0.0912], ["O", 0.4577, 0.033, 0.1641], ["O", 0.727, 0.2659, 0.3725], ["O", 0.3222, 0.2364, 0.4906], ["P", 0.3506, 0.687, 0.0163], ["O", 0.8959, 0.394, 0.3323], ["O", 0.3186, 0.1488, 0.0559], ["Ti", 0.027, 0.3783, 0.6334], ["O", 0.5212, 0.2251, 0.387], ["O", 0.144, 0.3353, 0.5325], ["O", 0.9052, 0.1324, 0.3311], ["O", 0.0996, 0.2649, 0.7256], ["O", 0.099, 0.7034, 0.6348], ["O", 0.1979, 0.9048, 0.6708], ["Ti", 0.7381, 0.8767, 0.0816], ["O", 0.9306, 0.3947, 0.757]]}, "run_times": ["r²SCAN and HSE06 on the channel's crystal in our DFT code (8 atoms): 8 s on 16 vCPUs (Intel Xeon).", "melt, quench and vibrations of the glass with PET-MAD, 6 runs (104 atoms): 1,196 to 1,385 s each on 4 vCPUs (Intel Xeon).", "r²SCAN relaxation of the glass in our DFT code, 6 runs (104 atoms): 151 to 1,055 s each on 16 vCPUs (AMD EPYC, Intel Xeon).", "levels of the glass in our DFT code, once with HSE06 and twice with dielectric-dependent PBE0, 6 runs (104 atoms): 420 to 605 s each on 16 vCPUs (AMD EPYC, Intel Xeon).", "melt and quench of the insulator on the channel with PET-MAD, 10 runs (284 atoms): 857 to 1,917 s each on 16 vCPUs (AMD EPYC, Intel Xeon).", "r²SCAN relaxation of the stack in our DFT code, 10 runs (380 atoms): 222 to 725 s each on 16 vCPUs (AMD EPYC, Intel Xeon)."]}